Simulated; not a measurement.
{"formula": "V3Mo", "space_group": "Fm-3m", "property": "plasma frequency and Fermi velocity", "method": {"name": "r²SCAN", "program": "The DFT code and BoltzTraP2 26.3.1", "known_error": "In our tests on 28 metals, its plasma frequencies missed the measured ones by 13% in the median and were mostly too high, most of all in the magnets Fe and FeSn, at 1.7 and 2.6 times the measured."}, "notes": ["BoltzTraP2 interpolated the bands from 1513 irreducible k-points. The sums over the Fermi surface are at 300 K, without spin–orbit coupling. The plasma frequency is Drude's, unscreened. All electrons are taken to have one mean free path λ, which isn't calculated. Correlations that make electrons heavier are left out.", "These are the figures of the magnetic order that is given, and can change much with that order."], "caution": "The crystal's structure or ground state is in some doubt; see the notes after the results.", "structure": {"cell": {"a": 6.06}, "sites": [["V", "4a", 0, 0, 0], ["V", "8c", 0.25, 0.25, 0.25], ["Mo", "4b", 0.5, 0.5, 0.5]], "relaxed_in": "r²SCAN", "starting_structure": "a calculated one from the Open Quantum Materials Database"}, "values": {"plasma_frequency_eV": 5.11, "rms_fermi_velocity_1e5_m_per_s": 3.2, "resistivity_times_mean_free_path_1e-16_ohm_m2": 6.99}, "ground_state": {"method": "r²SCAN", "program": "dft", "energy_above_hull_meV_per_atom": 14, "magnetic_order": "antiferromagnetic"}, "notes_on_the_results": {"notes": ["The remaining notes are on the crystal's structure and ground state.", "Another structure of this formula, one from OQMD in space group Cmcm, lies 6 meV per atom below the crystal.", "DFT often gives a metal weak moments that the real one lacks, so this one's may not be real.", "In its magnetic order, a distortion strains the crystal by up to 1.2%, which is averaged out in the structure that is given."]}, "run_times": {"this_property": ["r²SCAN single point with band energies, 8 runs (8 atoms, 2,048 k-points, spin-polarised): from 21 s (bands at 213 k-points) to 49 s (bands at 512 k-points) on 16 vCPUs, summing to 4.4 min.", "BoltzTraP2, band interpolation and Boltzmann transport, 4 runs (8 atoms, 18 bands): from 9 s (98 irreducible k-points) to 27 s (1,513 irreducible k-points) on 4 vCPUs (AMD EPYC), summing to 65 s.", "Together these used 74 vCPU-minutes."]}}